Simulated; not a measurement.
{"formula": "Ag2CdSiS4", "space_group": "Pmn2_1", "property": "pair of antisites", "of": {"defect": "Ag and Cd on each other's sites", "charge": 0}, "method": {"name": "r²SCAN supercell, relaxed in a fixed cell", "program": "dft", "known_error": "It wasn't checked against measurement; in seven tests a larger cell changed it by up to 0.34 eV, and may change it by more where the two atoms aren't neighbours or leave their sites."}, "notes": ["Two nearby atoms of unlike elements, from among Ag, Cd and Si, were exchanged in a supercell of 64 atoms that repeats every 12.3 Å, and all atoms were relaxed in the fixed cell.", "Only the neutral defect was calculated, though in a crystal with a gap a charged one may cost less.", "The remaining notes are on the crystal's structure and ground state.", "r²SCAN puts Cu's and Ag's filled d levels too high, so such a compound's gap is typically 0.6 to 1.1 eV too narrow, and can close."], "values": {"energy_to_exchange_two_nearby_atoms_eV": 0.22}, "structure": {"cell": {"a": 7.649, "b": 7.043, "c": 6.607}, "sites": [["Ag", "4b", 0.2397, 0.1732, 0], ["Cd", "2a", 0, 0.3631, 0.4813], ["Si", "2a", 0, 0.6766, 0.9833], ["S", "2a", 0, 0.3945, 0.8677], ["S", "2a", 0, 0.6814, 0.3056], ["S", "4b", 0.2263, 0.828, 0.8799]], "relaxed_in": "r²SCAN", "starting_structure": "a calculated one from the Materials Cloud three-dimensional crystals database, as copied in the data set Massive Atomic Diversity"}, "ground_state": {"method": "r²SCAN", "program": "dft", "energy_above_hull_meV_per_atom": 0, "magnetic_order": "none"}, "notes_on_the_results": {"notes": ["The cheapest pair is Ag–Cd (3.83 Å), whose exchange takes 0.22 eV.", "The mean distance to the atoms that were nearest to each site goes from 2.56 to 2.56 Å with Cd on Ag's site (4 S) and from 2.56 to 2.56 Å with Ag on Cd's site (4 S).", "The crystal's gap in r²SCAN is 1.52 eV, and the swap leaves no level deep in it, and no free electrons or holes.", "A learned potential (PET-OMat) gave DFT its first guesses, and found no other low minimum by pushing the atoms around this pair, leaving aside any in which it goes back. Also relaxed: Ag–Cd (4.11 Å), 0.02 eV higher; Ag–Cd (3.91 Å), 0.02 eV higher; Ag–Cd (4.27 Å), 0.04 eV higher. Further pairs were relaxed only with that potential, which puts Cd–Si (3.83 Å), Cd–Si (3.98 Å), Cd–Si (3.96 Å) and 4 more higher, though it can misrank them."]}, "run_times": {"this_property": ["The learned potential PET-OMat, relaxations of a supercell with an antisite pair (64 atoms, 11 defect positions): 46 s on 16 vCPUs (Intel Xeon).", "r²SCAN relaxation in a fixed cell, 5 runs (64 atoms, 4 k-points): from 24 s (4 steps) to 38 s (5 steps) on 16 vCPUs (AMD EPYC), summing to 2.5 min.", "r²SCAN single point, 13 runs (64 atoms): from 29 s (4 k-points, spin-polarised) to 52 s (16 k-points) on 16 vCPUs (AMD EPYC), summing to 8.1 min.", "r²SCAN single point, 2 runs (16 atoms): 10 s (16 k-points) and 21 s (64 k-points) on 4 vCPUs (AMD EPYC).", "Together these used 3.1 vCPU-hours.", "Its runs, timed or not, include those on the perfect crystal."]}}